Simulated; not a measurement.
{"formula": "MnSiN2", "space_group": "Pna2_1", "property": "electronic permittivity and Born charges", "method": {"name": "HSE06 perturbation theory, with the ions held, on the structure from r²SCAN, in its magnetic order", "program": "dft", "known_error": "In our tests of HSE06 on 15 magnetic insulators, beside four in which it gave no value or didn't finish, the electronic permittivity was typically 6% from the measured one, and no crystal's mean error was much over 10%, except in two compounds of Eu, whose values were 20 and 51% too high."}, "notes": ["The indices and the reflectance, at normal incidence, hold well below the gap and above the vibrations, and the polarisability is by Clausius and Mossotti's relation. A single permittivity is a mean over directions, and the single index and the reflectance follow from the mean electronic permittivity. The principal indices are listed lowest first, and the birefringence is their spread.", "Tensors have x along a and y in the plane of a and b, and a Born tensor is that of the atom at its site's listed position, with a row for each direction of the field. An element's sites are numbered in the structure's order.", "The structure's stability wasn't tested in HSE06.", "The remaining notes are on the crystal's structure and ground state.", "A real form can lie above another if it is made at high pressure or temperature. DFT can also misrank two forms, as r²SCAN puts rutile above anatase, and hcp Co above bcc.", "r²SCAN can choose the wrong magnetic order, or give one to a crystal that really has none."], "caution": "The crystal's structure or ground state is in some doubt; see the notes after the results.", "values": {"electronic_permittivity": 5.09, "refractive_index": 2.26, "principal_refractive_indices": [2.245, 2.26, 2.265], "birefringence": 0.019, "reflectance_below_the_gap": 0.149, "electronic_polarisability_Å3_per_formula_unit": 5.9, "electronic_permittivity_tensor": [[5.11, 0, 0], [0, 5.04, 0], [0, 0, 5.13]], "born_charges_e": [{"site": "Mn", "mean": 2.0, "tensor": [[1.85, 0.05, -0.07], [-0.04, 2.0, 0.02], [-0.1, -0.07, 2.15]]}, {"site": "Si", "mean": 3.3, "tensor": [[3.3, -0.03, 0.1], [0.01, 3.3, 0.05], [0.01, 0, 3.3]]}, {"site": "N1", "mean": -2.65, "tensor": [[-2.32, -0.17, 0.06], [-0.19, -2.65, 0.27], [0.04, 0.31, -2.98]]}, {"site": "N2", "mean": -2.65, "tensor": [[-2.83, 0.34, -0.05], [0.29, -2.65, -0.14], [-0.06, -0.09, -2.47]]}]}, "structure": {"cell": {"a": 5.234, "b": 6.446, "c": 5.074}, "sites": [["Mn", "4a", 0.077, 0.1252, 0], ["Si", "4a", 0.0692, 0.6249, 0.0028], ["N", "4a", 0.0511, 0.5926, 0.3441], ["N", "4a", 0.1112, 0.1579, 0.413]], "relaxed_in": "r²SCAN", "starting_structure": "a measured one from the Crystallography Open Database"}, "ground_state": {"method": "r²SCAN", "program": "dft", "energy_above_hull_meV_per_atom": 7, "magnetic_order": "antiferromagnetic"}, "notes_on_the_results": {"notes": ["The remaining notes are on the crystal's structure and ground state.", "The crystal lies 7 meV per atom above another structure of this formula, one from our own calculations in space group I-42d.", "Without a U, the gap in r²SCAN of a compound with moments on an open d shell can be several times too narrow."]}, "run_times": {"this_property": ["HSE06 single point (16 atoms, 36 k-points, spin-polarised): 36 s on 16 vCPUs (AMD EPYC).", "HSE06 DFPT permittivity and Born charges with their ground state (16 atoms, 36 k-points, spin-polarised): 10 min on 32 vCPUs (AMD EPYC).", "Together these used 5.7 vCPU-hours."]}}